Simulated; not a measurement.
{"formula": "LaNi2Al9", "space_group": "P6/mmm", "property": "electric field gradients and quadrupole couplings", "method": {"name": "r²SCAN", "program": "our DFT code", "known_error": "In our tests on 74 crystals, 83 quadrupole couplings of various elements lay typically 10% from the measured ones, and within 25% four times in five, though small ones can be far off."}, "notes": ["The gradients are for atoms at rest. Vzz is the tensor's principal value of largest size. A coupling is the size of eQVzz/h, for the isotope's tabulated quadrupole moment Q (Stone, IAEA, INDC(NDS)-0833, 2021). A site's number counts its element's sites in the structure's order.", "The gradient at Ni is less sure than the known error says. In our repeats of gradients over 0.3 × 10²¹ V/m² that passed our other checks, our DFT code's and VASP's sizes differed by over a quarter at 17 of 48 sites of Ni and 12 of 44 of Ir, against 4% of all others."], "caution": "Some of these results are doubtful; see the notes after them.", "values": {"sites": {"La": {"Vzz_1e21_V_per_m2": -1.64, "asymmetry": 0.0, "isotope": "139La", "quadrupole_coupling_size_MHz": 8.17, "highest_NQR_line_MHz": 1.75}, "Ni": {"Vzz_1e21_V_per_m2": -2.2, "asymmetry": 0.0, "isotope": "61Ni", "quadrupole_coupling_size_MHz": 8.62, "highest_NQR_line_MHz": 4.31}, "Al1": {"Vzz_1e21_V_per_m2": -4.67, "asymmetry": 0.45, "Vzz_axis": "at right angles to c (towards a neighbouring Ni)", "isotope": "27Al", "quadrupole_coupling_size_MHz": 16.5, "highest_NQR_line_MHz": 4.79}, "Al2": {"Vzz_1e21_V_per_m2": 0.61, "asymmetry": 0.09, "Vzz_axis": "at right angles to c", "isotope": "27Al", "quadrupole_coupling_size_MHz": 2.17, "highest_NQR_line_MHz": 0.65}}}, "structure": {"cell": {"a": 7.845, "c": 3.868}, "sites": [["La", "1a", 0, 0, 0], ["Ni", "2c", "1/3", "2/3", 0], ["Al", "3f", 0.5, 0, 0], ["Al", "6m", 0.2118, 0.4236, 0.5]], "relaxed_in": "r²SCAN", "starting_structure": "a calculated one from the Alexandria database"}, "ground_state": {"method": "r²SCAN", "program": "our DFT code", "energy_above_hull_meV_per_atom": 38, "magnetic_order": "none"}, "notes_on_the_results": {"notes": ["By Löwdin's projections, Al1's p orbital along the axis of Vzz holds 0.87 electrons, and the two across it 0.67 each on average; Al2's p orbital along the axis of Vzz holds 0.70 electrons, and the two across it 0.76 each on average. These counts move charge from anions to cations, so they compare only between sites with like neighbours, and to about 0.03 electron. In our tests an imbalance of under 0.2 electron followed the gradient poorly.", "At La and Ni, a coarser mesh of k-points may change the gradient by up to a quarter, or by 0.04 × 10²¹ V/m² where it is small.", "The remaining notes are on the crystal's structure and ground state.", "Another structure of this formula, one from Alexandria in space group I4_1/amd, lies 8 meV per atom below the crystal."]}, "run_times": {"this_property": ["Our DFT code, r²SCAN single point with electric field gradients (12 atoms, 1,088 k-points): 6 s on 16 vCPUs (AMD EPYC).", "Our DFT code, r²SCAN single point with electric field gradients (12 atoms, 637 k-points): 23 s on 4 vCPUs (Intel Xeon).", "Our DFT code, r²SCAN single point (12 atoms, 637 k-points): 14 s on 4 vCPUs (AMD EPYC).", "Together these used 4.1 vCPU-minutes."]}}